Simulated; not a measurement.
{"formula": "BaPtS2", "space_group": "Cmcm", "property": "Bader charges", "method": {"name": "r²SCAN+rVV10, with Bader's analysis of the density", "program": "our DFT code", "known_error": "In our tests on over 100 crystals, our DFT code's and VASP's mean charges of an element differed by 0.01 e in the median, and by about 0.3 e at most, in perchlorates, where our DFT code's match a calculation with all the electrons."}, "notes": ["A Bader charge is not an oxidation state: in a salt it's usually smaller, and in an alloy it also counts how the atoms share the space.", "Our own script averages the atoms' charges, and gives any maximum of the density on a bond between two like atoms of a non-metal or metalloid to those atoms.", "The values leave out spin–orbit coupling."], "caution": "The crystal's structure or ground state is in some doubt; see the notes after the results.", "values": {"mean_charges_e": {"Ba": 1.51, "Pt": 0.16, "S": -0.84}, "mean_basin_volumes_Å3": {"Ba": 26.8, "Pt": 23.2, "S": 25.9}}, "structure": {"cell": {"a": 6.713, "b": 10.636, "c": 5.701}, "sites": [["Ba", "4c", 0, 0.3483, 0.25], ["Pt", "4a", 0, 0, 0], ["S", "8g", 0.238, 0.095, 0.25]], "relaxed_in": "r²SCAN+rVV10", "starting_structure": "a calculated one from the Alexandria database"}, "ground_state": {"method": "r²SCAN+rVV10", "program": "our DFT code", "energy_above_hull_meV_per_atom": 77, "magnetic_order": "none"}, "notes_on_the_results": {"notes": ["The remaining notes are on the crystal's structure and ground state.", "In r²SCAN+rVV10, a gap as narrow as this crystal's is often half the real one, or less."]}, "run_times": {"this_property": ["Our DFT code, r²SCAN+rVV10 single point with Bader charges (8 atoms, 192 k-points): 22 s on 4 vCPUs (AMD EPYC)."]}}